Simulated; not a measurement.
{"formula": "C14H8Cl2N4O2", "space_group": "C2/m", "property": "effective masses", "method": {"name": "r²SCAN+rVV10 without spin–orbit coupling or phonons, as the bare bands' conductivity masses, averaged over each edge's carriers at 300 K", "program": "The DFT code and BoltzTraP2 26.3.1"}, "notes": ["A carrier's mass is the harmonic mean over directions.", "The distance to the next band is the least at one k-point, among the states within 0.1 eV of the edge.", "A density-of-states mass gives the effective density of states at 300 K, and can lie under the conductivity mass where a band isn't parabolic.", "Values are capped at 50 mₑ. A heavier mass is only rough, and the interpolation's noise can make it far too light.", "Coordinates of k are in the reciprocal axes of the conventional cell.", "The remaining notes are on the crystal's structure and ground state.", "In a crystal of molecules, the gap in r²SCAN+rVV10 was typically 35 to 45% narrower than by G₀W₀ in our tests."], "caution": "Some of these results are doubtful; see the notes after them.", "values": {"electron_mass_mₑ": 2.8, "electron_masses_by_direction_mₑ": {"at 3° from the normal to the bc plane": 1.9, "along b": 2.0, "at 3° from c": 20}, "electron_density_of_states_mass_mₑ": 3.3, "effective_density_of_conduction_states_at_300_K_per_cm3": 1.5e+20, "conduction_bottom_at": "zone-boundary point k = (1, 0, 0)", "distance_to_the_next_conduction_band_eV": 0.03, "hole_mass_mₑ": "over 50", "hole_masses_by_direction_mₑ": {"at 4° from a": 35, "at 4° from the normal to the ab plane": "over 50", "along b": "over 50"}, "hole_density_of_states_mass_mₑ": 20, "effective_density_of_valence_states_at_300_K_per_cm3": 2.2e+21, "valence_top_at": "zone-boundary point k = (0.5, 0.5, 0)", "distance_to_the_next_valence_band_eV": 0.01}, "structure": {"cell": {"a": 18.905, "b": 6.7, "c": 10.677, "beta": 92.76}, "sites": [["C", "4i", 0.03, 0, 0.2824], ["C", "4i", 0.0906, 0, 0.3622], ["C", "4i", 0.0956, 0, 0.112], ["C", "4i", 0.0946, 0, 0.7396], ["C", "4i", 0.1531, 0, 0.3011], ["C", "4i", 0.2235, 0, 0.8645], ["C", "4i", 0.3416, 0, 0.7241], ["C", "4i", 0.3469, 0, 0.8549], ["C", "4i", 0.4058, 0, 0.6673], ["C", "4i", 0.4662, 0, 0.8528], ["C", "8j", 0.1258, 0.1811, 0.7718], ["C", "8j", 0.1916, 0.1814, 0.8357], ["H", "4i", 0.0877, 0, 0.4629], ["H", "4i", 0.0972, 0, 0.0105], ["H", "4i", 0.2917, 0, 0.6704], ["H", "4i", 0.4829, 0, 0.0953], ["H", "8j", 0.0985, 0.3184, 0.7461], ["H", "8j", 0.2187, 0.3187, 0.8611], ["O", "4i", 0.0325, 0, 0.6632], ["O", "4i", 0.2904, 0, 0.9265], ["N", "4i", 0.0315, 0, 0.1584], ["N", "4i", 0.1576, 0, 0.1772], ["N", "4i", 0.4088, 0, 0.9197], ["N", "4i", 0.4685, 0, 0.7281], ["Cl", "4i", 0.2323, 0, 0.3901], ["Cl", "4i", 0.4056, 0, 0.5055]], "relaxed_in": "r²SCAN+rVV10", "starting_structure": "a measured one from the Crystallography Open Database"}, "ground_state": {"method": "r²SCAN+rVV10", "program": "dft", "energy_above_hull_meV_per_atom": 343, "magnetic_order": "none"}, "notes_on_the_results": {"notes": ["The valence band comes within 0.02 eV of its top at the zone-boundary point k = (1, 0, 0) too.", "Holes, whose edge lies at the zone-boundary point k = (0.5, 0.5, 0): 35.3 mₑ at 4° from a, 82 at 4° from the normal to the ab plane and 200 along b, with a harmonic mean of 66. Their band comes within 0.02 eV of that edge at the zone-boundary point k = (1, 0, 0), where the gap counts as direct. Their density-of-states mass, with all bands and valleys, is 19.8 mₑ. At the edge's own wavevector, the next band lies 0.06 eV lower. Among the states within 0.1 eV of the edge, that vertical distance falls to about 0.01 eV.", "The remaining notes are on the crystal's structure and ground state.", "Its volume ends 6% smaller than in the measured structure from which it began. The calculation leaves out thermal and zero-point expansion."], "on_the_method": {"known_error": "We have no test on crystals of molecules or on bands as narrow as its holes', whose masses depend strongly on the functional, and whose real carriers often hop as small polarons."}}, "run_times": {"this_property": ["r²SCAN+rVV10 single point with band energies, 6 runs (60 atoms, 16 k-points): from 9 s (bands at 28 k-points) to 72 s (bands at 320 k-points) on 16 vCPUs, summing to 3.4 min.", "BoltzTraP2, band interpolation and Boltzmann transport (60 atoms, 13 bands, 222 irreducible k-points): 5 s on 4 vCPUs (AMD EPYC).", "Together these used 55 vCPU-minutes."]}}